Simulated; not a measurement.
{"formula": "Y2AuSi3", "space_group": "Fmmm", "property": "Bader charges", "method": {"name": "r²SCAN, with Bader's analysis of the density", "program": "our DFT code", "known_error": "In our tests on over 100 crystals, our DFT code's and VASP's mean charges of an element differed by 0.01 e in the median, and by about 0.3 e at most, in perchlorates, where our DFT code's match a calculation with all the electrons."}, "notes": ["Sites are numbered by element in the order of the structure's list, and are given only where an element's atoms differ by 0.05 e or more.", "A Bader charge is not an oxidation state: in a salt it's usually smaller, and in an alloy it also counts how the atoms share the space.", "Our own script averages the atoms' charges, and gives any maximum of the density on a bond between two like atoms of a non-metal or metalloid to those atoms.", "Electrons between the atoms, as in an electride, count as an atom's unless the density has a maximum there.", "The values leave out spin–orbit coupling."], "values": {"mean_charges_e": {"Y": 1.69, "Au": -1.88, "Si": -0.5}, "charges_of_unlike_sites_e": {"Y1": 1.72, "Y2": 1.67}, "mean_basin_volumes_Å3": {"Y": 15.7, "Au": 27.5, "Si": 20.0}}, "structure": {"cell": {"a": 8.143, "b": 8.267, "c": 14.129}, "sites": [["Y", "8f", 0.25, 0.25, 0.25], ["Y", "8h", 0, 0.2433, 0], ["Au", "8i", 0, 0, 0.3331], ["Si", "8i", 0, 0, 0.1639], ["Si", "16n", 0.247, 0, 0.082]], "relaxed_in": "r²SCAN", "starting_structure": "a calculated one from the Open Quantum Materials Database"}, "ground_state": {"method": "r²SCAN", "program": "our DFT code", "energy_above_hull_meV_per_atom": 0, "magnetic_order": "none"}, "run_times": {"this_property": ["Our DFT code, r²SCAN single point with Bader charges (12 atoms, 360 k-points): 25 s on 4 vCPUs (AMD EPYC)."]}}